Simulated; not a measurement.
{"material": "amorphous La₁O₁.₀₉N₀.₂₇ on 4H-SiC", "family": "amorphous insulators on GaN and silicon carbide", "design": {"channel": "4H-SiC", "host": "La", "guest": null, "share": 0.5, "nitrogen": 0.2}, "what": "one cell of amorphous La₁O₁.₀₉N₀.₂₇", "formula": "La39N11O42", "method": "Quenched from the melt with the learned potential PET-MAD, which also gave the vibrations, and relaxed with its cell in r²SCAN (our DFT code). The gap with vibrations is from one snapshot, so its difference from the gap at rest is noisy. A gap is at Γ. It passes over one filled level for every 20 anions, and up to as many empty ones that are spread over fewer than ten atoms. The optical permittivity is from r²SCAN in VASP.", "check_against_measurements": {"summary": "Barriers for holes were compared with 18 photoemission values from three groups, mostly of simple oxides on GaN. A change of insulator within one group's values was 0.63 eV off, against 1.03 eV for predicting no change, but among the metal oxides alone it was hardly better than predicting no change. Barriers for electrons failed the same check (1.6 eV off, no better than no change), and oxynitrides, the interface's own dipole and the other properties are unchecked.", "properties": {"barrier for holes": {"bar": "missed, with an error in a change of 0.63 eV, where 0.5 was allowed and predicting no change gives 1.03", "least_change_taken_as_resolved": "0.65 eV"}}, "failed": {"barrier for electrons": "an error in a change of 1.63 eV, against a bar of 0.50 and 1.60 for predicting no change"}}, "known_limit": "Against 12 measured cases on GaN and SiC, ten of this method's conduction edges were within about 0.8 eV, as often high as low. MgO's was about 3 eV too low, and that of an oxide of Al and Ti 1.5 eV too high. So a change in the barrier for electrons between insulators was no better than predicting none.", "caveats": ["By our own rule, a cell is partly crystallised if its cations' strongest Bragg peak is over half a perfect crystal's. Glassy ones have 0.15 to 0.4 of it, and some lie between.", "The hybrid's gaps of these glasses can miss those of real films by about 2 eV either way. Silica's is 9.9 eV against a measured 8.9 (Afanas'ev and Stesmans, 2000), and MgO's barriers on GaN are 2.3 eV for holes and 0.1 for electrons, against a measured 1.2 and 2.8 (Supardan and colleagues, 2019)."], "quench_ps": 13.8, "partly_crystallised": false, "density_g_cm3": 5.628, "optical_permittivity_zz": 4.564, "gap_ev": {"r2scan": 2.095, "hse06": 2.844, "dielectric_dependent_pbe0": 3.346, "dielectric_dependent_pbe0_with_vibrations": 3.284}, "cations": {"La": {"anions_around": 5.385, "median_bond_angstrom": 2.443}}, "largest_force_left_ev_angstrom": 0.041, "structure_from_learned_potential": {"lattice_angstrom": [[12.187, 0.0, 0.0], [0.0, 12.187, 0.0], [0.0, 0.0, 12.187]], "sites_fractional": [["La", 0.923, 0.2242, 0.8275], ["O", 0.6413, 0.3343, 0.9867], ["O", 0.8542, 0.6026, 0.0172], ["La", 0.6178, 0.419, 0.8288], ["La", 0.3005, 0.3654, 0.321], ["O", 0.3179, 0.294, 0.637], ["La", 0.665, 0.9556, 0.1232], ["O", 0.9286, 0.8887, 0.4769], ["O", 0.027, 0.9562, 0.6952], ["N", 0.1197, 0.4065, 0.4627], ["La", 0.1137, 0.9388, 0.5106], ["La", 0.4356, 0.1402, 0.623], ["La", 0.4315, 0.4495, 0.6162], ["O", 0.8088, 0.3272, 0.4309], ["La", 0.1716, 0.5598, 0.5642], ["La", 0.1415, 0.1253, 0.2467], ["N", 0.5633, 0.6075, 0.2661], ["La", 0.0398, 0.6553, 0.0525], ["La", 0.3834, 0.1893, 0.0687], ["O", 0.6029, 0.5368, 0.5485], ["O", 0.0969, 0.0227, 0.9591], ["La", 0.738, 0.2587, 0.6037], ["O", 0.4598, 0.4906, 0.9274], ["O", 0.3629, 0.785, 0.3365], ["O", 0.7356, 0.9407, 0.9277], ["O", 0.2719, 0.189, 0.3913], ["O", 0.4882, 0.0365, 0.4765], ["La", 0.3829, 0.8703, 0.7155], ["La", 0.1892, 0.7109, 0.2838], ["La", 0.927, 0.98, 0.0148], ["La", 0.8717, 0.1576, 0.3508], ["La", 0.6433, 0.0962, 0.8743], ["N", 0.3482, 0.5219, 0.4624], ["O", 0.7636, 0.0889, 0.5059], ["La", 0.1466, 0.2397, 0.5434], ["O", 0.1005, 0.7274, 0.4743], ["O", 0.762, 0.0157, 0.2793], ["La", 0.7562, 0.649, 0.1852], ["La", 0.8996, 0.5132, 0.8204], ["La", 0.6501, 0.9556, 0.4213], ["O", 0.4533, 0.3284, 0.2016], ["O", 0.722, 0.4469, 0.1897], ["N", 0.0911, 0.541, 0.2106], ["La", 0.6889, 0.4737, 0.3835], ["O", 0.0076, 0.6092, 0.6784], ["O", 0.505, 0.0165, 0.7523], ["N", 0.2252, 0.276, 0.1589], ["O", 0.7099, 0.8123, 0.5304], ["O", 0.0369, 0.114, 0.4351], ["La", 0.3673, 0.9855, 0.3345], ["La", 0.9056, 0.7037, 0.5205], ["La", 0.9755, 0.4493, 0.3426], ["O", 0.9637, 0.7969, 0.9264], ["O", 0.2878, 0.5181, 0.7186], ["N", 0.2441, 0.8139, 0.8385], ["O", 0.4712, 0.7255, 0.6372], ["O", 0.3047, 0.0344, 0.1541], ["La", 0.0972, 0.3902, 0.0849], ["La", 0.4686, 0.6648, 0.4366], ["La", 0.1817, 0.0677, 0.7999], ["La", 0.237, 0.3522, 0.814], ["La", 0.6548, 0.6877, 0.6572], ["O", 0.8251, 0.146, 0.9829], ["N", 0.0818, 0.8096, 0.1569], ["N", 0.2989, 0.7111, 0.081], ["O", 0.7128, 0.5877, 0.8144], ["O", 0.6314, 0.7547, 0.0644], ["N", 0.8346, 0.5999, 0.373], ["O", 0.972, 0.0501, 0.1939], ["O", 0.835, 0.7757, 0.7177], ["O", 0.787, 0.1188, 0.7343], ["La", 0.8367, 0.9581, 0.6422], ["La", 0.5391, 0.4581, 0.1124], ["La", 0.3117, 0.622, 0.9076], ["La", 0.8096, 0.3127, 0.0821], ["N", 0.8083, 0.3649, 0.7525], ["O", 0.8309, 0.8328, 0.1361], ["O", 0.1522, 0.5169, 0.9354], ["O", 0.9423, 0.3682, 0.9565], ["N", 0.1031, 0.2361, 0.7461], ["O", 0.1775, 0.9389, 0.3393], ["La", 0.7698, 0.7526, 0.9211], ["La", 0.9466, 0.8859, 0.2746], ["O", 0.2737, 0.0095, 0.6261], ["La", 0.0543, 0.7825, 0.7705], ["O", 0.3112, 0.1934, 0.8864], ["La", 0.4696, 0.7489, 0.1653], ["La", 0.2218, 0.8875, 0.0412], ["O", 0.5375, 0.915, 0.2592], ["O", 0.5616, 0.292, 0.6775], ["O", 0.5514, 0.0828, 0.036], ["O", 0.9573, 0.2998, 0.2163]]}, "structure_after_r2scan": {"lattice_angstrom": [[12.646, 0.149, -0.055], [0.149, 11.808, -0.378], [-0.055, -0.378, 12.35]], "sites_fractional": [["La", 0.9213, 0.2241, 0.8115], ["O", 0.6536, 0.3306, 0.9732], ["O", 0.8291, 0.5743, 0.0249], ["La", 0.6216, 0.4383, 0.8361], ["La", 0.3046, 0.3547, 0.329], ["O", 0.313, 0.2997, 0.639], ["La", 0.6533, 0.9661, 0.1258], ["O", 0.9363, 0.8726, 0.4679], ["O", 0.0313, 0.9478, 0.6862], ["N", 0.1232, 0.4095, 0.4568], ["La", 0.1168, 0.9323, 0.509], ["La", 0.4303, 0.1417, 0.639], ["La", 0.4374, 0.4576, 0.627], ["O", 0.8096, 0.3267, 0.439], ["La", 0.1886, 0.5594, 0.5658], ["La", 0.1375, 0.1147, 0.2505], ["N", 0.5613, 0.6039, 0.2651], ["La", 0.0186, 0.6437, 0.0525], ["La", 0.3705, 0.1791, 0.0722], ["O", 0.6065, 0.5269, 0.5435], ["O", 0.0757, 0.9921, 0.9313], ["La", 0.7278, 0.2626, 0.6046], ["O", 0.482, 0.5124, 0.9528], ["O", 0.3692, 0.7811, 0.3412], ["O", 0.7321, 0.9464, 0.94], ["O", 0.2677, 0.1743, 0.3925], ["O", 0.4894, 0.0658, 0.4756], ["La", 0.3889, 0.8645, 0.7319], ["La", 0.1963, 0.714, 0.2689], ["La", 0.9179, 0.9835, 0.0134], ["La", 0.8704, 0.1606, 0.346], ["La", 0.6461, 0.111, 0.8814], ["N", 0.3579, 0.5125, 0.4698], ["O", 0.7752, 0.0934, 0.4996], ["La", 0.1446, 0.2394, 0.5369], ["O", 0.1239, 0.7273, 0.487], ["O", 0.7572, 0.0206, 0.2756], ["La", 0.7454, 0.6459, 0.1941], ["La", 0.9018, 0.5236, 0.8053], ["La", 0.6436, 0.9756, 0.4198], ["O", 0.4439, 0.317, 0.2003], ["O", 0.7208, 0.435, 0.1929], ["N", 0.0848, 0.5408, 0.2039], ["La", 0.6991, 0.4688, 0.3841], ["O", 0.0334, 0.601, 0.6872], ["O", 0.4931, 0.0271, 0.7721], ["N", 0.2203, 0.2671, 0.173], ["O", 0.6824, 0.8605, 0.5556], ["O", 0.035, 0.1135, 0.4261], ["La", 0.3646, 0.9892, 0.3422], ["La", 0.9378, 0.6869, 0.5194], ["La", 0.985, 0.4524, 0.3317], ["O", 0.9445, 0.7647, 0.9129], ["O", 0.2992, 0.5284, 0.7325], ["N", 0.2508, 0.8099, 0.8483], ["O", 0.4791, 0.7162, 0.6421], ["O", 0.3027, 0.0251, 0.1575], ["La", 0.1101, 0.3788, 0.08], ["La", 0.4681, 0.6573, 0.4383], ["La", 0.1746, 0.0667, 0.7972], ["La", 0.2136, 0.3622, 0.8051], ["La", 0.6667, 0.6934, 0.6395], ["O", 0.8423, 0.1598, 0.9728], ["N", 0.0733, 0.8039, 0.1483], ["N", 0.2987, 0.7197, 0.097], ["O", 0.7081, 0.6086, 0.8044], ["O", 0.6259, 0.7643, 0.0736], ["N", 0.8317, 0.6033, 0.3724], ["O", 0.9684, 0.047, 0.1907], ["O", 0.849, 0.7567, 0.671], ["O", 0.7754, 0.119, 0.7307], ["La", 0.839, 0.955, 0.6263], ["La", 0.5447, 0.4385, 0.1202], ["La", 0.3165, 0.6194, 0.9208], ["La", 0.8275, 0.3476, 0.0592], ["N", 0.809, 0.3726, 0.7459], ["O", 0.8306, 0.818, 0.1309], ["O", 0.1657, 0.5168, 0.9472], ["O", 0.9667, 0.382, 0.9303], ["N", 0.0953, 0.2288, 0.7299], ["O", 0.1806, 0.9272, 0.3371], ["La", 0.7566, 0.7478, 0.9396], ["La", 0.9417, 0.8796, 0.2687], ["O", 0.2803, 0.997, 0.6357], ["La", 0.0635, 0.7865, 0.7804], ["O", 0.2715, 0.2122, 0.9044], ["La", 0.4691, 0.7494, 0.1716], ["La", 0.2097, 0.8846, 0.043], ["O", 0.5318, 0.9271, 0.261], ["O", 0.558, 0.298, 0.6913], ["O", 0.5496, 0.0953, 0.0365], ["O", 0.9584, 0.3082, 0.2011]]}, "run_times": ["r²SCAN and HSE06 on the channel's crystal in our DFT code (8 atoms): 8 s on 16 vCPUs (Intel Xeon).", "melt, quench and vibrations of the glass with PET-MAD, 6 runs (92 atoms): 1,346 to 2,414 s each on 4 vCPUs (AMD EPYC).", "r²SCAN relaxation of the glass in our DFT code, 6 runs (92 atoms): 142 to 926 s each on 16 vCPUs (AMD EPYC, Intel Xeon).", "levels of the glass in our DFT code, once with HSE06 and twice with dielectric-dependent PBE0, 6 runs (92 atoms): 283 to 610 s each on 16 vCPUs (AMD EPYC, Intel Xeon).", "melt and quench of the insulator on the channel with PET-MAD, 10 runs (264 atoms): 1,027 to 1,614 s each on 16 vCPUs (AMD EPYC).", "r²SCAN relaxation of the stack in our DFT code, 10 runs (360 atoms): 288 to 1,242 s each on 16 vCPUs (AMD EPYC, Intel Xeon)."]}